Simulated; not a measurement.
{"formula": "Y4RhIn", "space_group": "F-43m", "property": "orbital make-up of the electronic states", "method": {"name": "r²SCAN, with Löwdin's projections of the states", "program": "our DFT code", "known_error": "In our tests on 61 crystals, our DFT code and VASP agreed within 0.05 eV on a centre and 1 point on a share nine times in ten, but another choice of orbitals often changes a share by 10 to 60% of itself, and typically moves a centre by 0.1 eV, or by 0.3 for an early metal's d and 0.7 for a metal's p."}, "notes": ["Our DFT code projects the states on free atoms' orbitals, made orthogonal by Löwdin's method, and our own script averages over energy, so counts and shares are approximate.", "A shell's centre is the mean energy of the middle 80% of its filled states, over all its element's atoms, and its marks are the means around their 10% and 90% points. Its count includes its share of the bonds, so a formally empty shell has one too.", "Energies are from the Fermi level, and states are counted down to −12 eV, or −17 for Y 4d, In 5s and In 5p. A shell may have gaps between its marks, so its centre is a mean and needn't be a level. Weight in a distant band can pull a mark far out, and the centre too.", "Densities of states are of both spins, and are converged to about 5%, except beside narrow peaks and in dips. Those at the Fermi level are averaged over about 0.1 eV, so beside a steep edge they take in its tail.", "The rest of the states lies in shells that aren't named, such as most elements' outer s, or in no orbital, as between the atoms. Most metals' empty p shells aren't projected on, so their neighbours' counts and shares take in part of that weight.", "The d shell of Y is wide enough to take in part of the neighbours' states, so its weight in the filled states and at the Fermi level can be too high.", "These states are calculated without spin–orbit coupling, which would split In 5p."], "structure": {"cell": {"a": 13.68}, "sites": [["Y", "16e", 0.0992, 0.0992, 0.0992], ["Y", "24f", 0.3113, 0, 0], ["Y", "24g", 0.56, 0.25, 0.25], ["Rh", "16e", 0.8919, 0.8919, 0.8919], ["In", "16e", 0.3329, 0.3329, 0.3329]], "relaxed_in": "r²SCAN", "starting_structure": "a calculated one from the Alexandria database"}, "values": {"filled_shells": {"Y 4d": {"electrons_per_atom": 2.0, "centre_eV": -1.55, "lower_mark_eV": -3.4, "upper_mark_eV": -0.3}, "Rh 4d": {"electrons_per_atom": 8.4, "centre_eV": -2.65, "lower_mark_eV": -3.2, "upper_mark_eV": -1.9}, "In 5s": {"electrons_per_atom": 1.1, "centre_eV": -5.75, "lower_mark_eV": -7.7, "upper_mark_eV": -3.0}, "In 5p": {"electrons_per_atom": 2.4, "centre_eV": -2.08, "lower_mark_eV": -5.1, "upper_mark_eV": -0.5}}, "states_at_the_fermi_level_per_eV_per_atom": 0.54, "mean_states_per_eV_per_atom_in_ranges_from_the_fermi_level": {"−1.5 to 0 eV": 0.71, "−0.3 to 0 eV": 0.58, "0 to 0.3 eV": 0.81, "0 to 1.5 eV": 0.93}, "shares_at_the_fermi_level_percent": {"Y 4d": 74, "In 5p": 8, "Rh 4d": 4, "the rest": 14}, "states_at_the_fermi_level_per_eV_per_atom_of_its_element": {"Y 4d": 0.6, "Rh 4d": 0.14, "In 5s": 0.008, "In 5p": 0.26}}, "ground_state": {"method": "r²SCAN", "program": "our DFT code", "energy_above_hull_meV_per_atom": 0, "magnetic_order": "none"}, "notes_on_the_results": {"notes": ["Within 1.5 eV of the Fermi level the density of states, per eV and atom and averaged over about 0.1 eV, is highest (1.46) at the upper end of that range. Within 1.5 eV of the Fermi level it is lowest (0.33) at −1.40 eV."]}, "run_times": {"this_property": ["Our DFT code, r²SCAN single point with density of states (24 atoms, 5×5×5 k-mesh, 9×9×9 k-mesh for the density of states): 88 s on 16 vCPUs (Intel Xeon)."]}}